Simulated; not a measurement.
{"series": "N crossing amorphous Ta–Si–N with about 2.5 to 3 Ta to each Si", "what_changes": "the share of N", "about": "These values are gathered from the members' own records, and the series may have further members that aren't given here. A pair of members is compared in the methods that have both. The methods disagree on it if two put it in opposite orders, each by more than any stated margin, and it's otherwise too close to tell if one is within that margin. Signs are counted likewise. A percentage is null where the mean size is within the margin. Agreement between methods doesn't show that they're right.", "quantities": [{"quantity": "the solution energy at a cell's lowest site, from the element's gas (or diamond, or α-boron), in eV", "methods_and_checks": ["Plane-wave PAW DFT in VASP 6.6.1, as means over periodic cells of 100 to 120 atoms that learned potentials quenched. The learned potential PET-MAD-S 1.6 mapped the guest's sites and hops. r²SCAN chose among them, and relaxed the lowest site and the highest saddle. PBEsol and RPBE are single points on those structures, scaled to their own volumes of the host, and may themselves prefer others. No value includes vibrations, and the search can miss a lower site or chain. Between the cells of one glass, the activation energy of diffusion has a standard deviation of about 15%. The solution energy's is 0.06 eV for H in alloys and 0.2 eV in nitrides and carbides (of a typical 0.4 eV), 0.2 to 0.3 eV for N, O and F (about 10%), 0.3 to 0.4 eV for B, C and Cl (35 to 50%), and 0.2, 0.45 and 0.7 eV for He, S and Ar (about 20%). Br's is 0.7 eV, as large as its typical value. A smaller difference between two hosts may be chance. This sort of case hasn't been checked against measurements. For H in metallic glasses, the same calculation mostly gave barriers that were too high, by 30 to 80%, and too low a D."], "members": [{"member": "amorphous Ta₇₅Si₂₅", "note": "Its record lists doubts.", "r²SCAN": -3.04, "PBEsol": -3.19, "RPBE": -2.39}, {"member": "amorphous Ta₅₀Si₂₀N₃₀", "note": "The chain is one on which the added N atom itself travels. Trading places with the host's own N wasn't searched, and may be easier. Its record lists doubts.", "r²SCAN": -1.46, "PBEsol": -1.56, "RPBE": -0.9}, {"member": "amorphous Ta₃₆Si₁₄N₅₀", "note": "The chain is one on which the added N atom itself travels. Trading places with the host's own N wasn't searched, and may be easier. Its record lists doubts.", "r²SCAN": -1.8, "PBEsol": -1.68, "RPBE": -1.15}], "agreement": {"margin": 0.05, "all methods": {"on_each_member's_sign": {"agree": 3, "disagree": 0}, "on_each_pair's_order": {"agree": 3, "disagree": 0}}, "PBEsol against r²SCAN": {"on_each_member's_sign": {"agree": 3, "disagree": 0}, "on_each_pair's_order": {"agree": 3, "disagree": 0}, "mean_difference": -0.0433, "mean_absolute_difference_as_percent_of_the_mean_size": 5.9, "mean_absolute_difference_in_changes_between_members_as_percent_of_their_mean_size": 17.1}, "RPBE against r²SCAN": {"on_each_member's_sign": {"agree": 3, "disagree": 0}, "on_each_pair's_order": {"agree": 3, "disagree": 0}, "mean_difference": 0.62, "mean_absolute_difference_as_percent_of_the_mean_size": 29.5, "mean_absolute_difference_in_changes_between_members_as_percent_of_their_mean_size": 5.7}}}, {"quantity": "the activation energy of permeation: the highest saddle on the lowest endless chain, from the element's gas (or diamond, or α-boron), in eV", "methods_and_checks": ["Plane-wave PAW DFT in VASP 6.6.1, as means over periodic cells of 100 to 120 atoms that learned potentials quenched. The learned potential PET-MAD-S 1.6 mapped the guest's sites and hops. r²SCAN chose among them, and relaxed the lowest site and the highest saddle. PBEsol and RPBE are single points on those structures, scaled to their own volumes of the host, and may themselves prefer others. No value includes vibrations, and the search can miss a lower site or chain. Between the cells of one glass, the activation energy of diffusion has a standard deviation of about 15%. The solution energy's is 0.06 eV for H in alloys and 0.2 eV in nitrides and carbides (of a typical 0.4 eV), 0.2 to 0.3 eV for N, O and F (about 10%), 0.3 to 0.4 eV for B, C and Cl (35 to 50%), and 0.2, 0.45 and 0.7 eV for He, S and Ar (about 20%). Br's is 0.7 eV, as large as its typical value. A smaller difference between two hosts may be chance. This sort of case hasn't been checked against measurements. For H in metallic glasses, the same calculation mostly gave barriers that were too high, by 30 to 80%, and too low a D."], "members": [{"member": "amorphous Ta₇₅Si₂₅", "note": "Its record lists doubts.", "r²SCAN": -0.48, "PBEsol": -0.62, "RPBE": -0.04}, {"member": "amorphous Ta₅₀Si₂₀N₃₀", "note": "The chain is one on which the added N atom itself travels. Trading places with the host's own N wasn't searched, and may be easier. Its record lists doubts.", "r²SCAN": 0.81, "PBEsol": 0.63, "RPBE": 1.17}, {"member": "amorphous Ta₃₆Si₁₄N₅₀", "note": "The chain is one on which the added N atom itself travels. Trading places with the host's own N wasn't searched, and may be easier. Its record lists doubts.", "r²SCAN": 1.05, "PBEsol": 0.96, "RPBE": 1.47}], "agreement": {"margin": 0.05, "all methods": {"on_each_member's_sign": {"agree": 2, "disagree": 0, "too_close_to_tell": 1}, "on_each_pair's_order": {"agree": 3, "disagree": 0}}, "PBEsol against r²SCAN": {"on_each_member's_sign": {"agree": 3, "disagree": 0}, "on_each_pair's_order": {"agree": 3, "disagree": 0}, "mean_difference": -0.137, "mean_absolute_difference_as_percent_of_the_mean_size": 17.5, "mean_absolute_difference_in_changes_between_members_as_percent_of_their_mean_size": 5.9}, "RPBE against r²SCAN": {"on_each_member's_sign": {"agree": 2, "disagree": 0, "too_close_to_tell": 1}, "on_each_pair's_order": {"agree": 3, "disagree": 0}, "mean_difference": 0.407, "mean_absolute_difference_as_percent_of_the_mean_size": 52.1, "mean_absolute_difference_in_changes_between_members_as_percent_of_their_mean_size": 5.2}}}, {"quantity": "the activation energy of diffusion: the highest saddle on the lowest endless chain, over the lowest site, in eV", "methods_and_checks": ["Plane-wave PAW DFT in VASP 6.6.1, as means over periodic cells of 100 to 120 atoms that learned potentials quenched. The learned potential PET-MAD-S 1.6 mapped the guest's sites and hops. r²SCAN chose among them, and relaxed the lowest site and the highest saddle. PBEsol and RPBE are single points on those structures, scaled to their own volumes of the host, and may themselves prefer others. No value includes vibrations, and the search can miss a lower site or chain. Between the cells of one glass, the activation energy of diffusion has a standard deviation of about 15%. The solution energy's is 0.06 eV for H in alloys and 0.2 eV in nitrides and carbides (of a typical 0.4 eV), 0.2 to 0.3 eV for N, O and F (about 10%), 0.3 to 0.4 eV for B, C and Cl (35 to 50%), and 0.2, 0.45 and 0.7 eV for He, S and Ar (about 20%). Br's is 0.7 eV, as large as its typical value. A smaller difference between two hosts may be chance. This sort of case hasn't been checked against measurements. For H in metallic glasses, the same calculation mostly gave barriers that were too high, by 30 to 80%, and too low a D."], "members": [{"member": "amorphous Ta₇₅Si₂₅", "note": "Its record lists doubts.", "r²SCAN": 2.56, "PBEsol": 2.57, "RPBE": 2.35}, {"member": "amorphous Ta₅₀Si₂₀N₃₀", "note": "The chain is one on which the added N atom itself travels. Trading places with the host's own N wasn't searched, and may be easier. Its record lists doubts.", "r²SCAN": 2.27, "PBEsol": 2.19, "RPBE": 2.07}, {"member": "amorphous Ta₃₆Si₁₄N₅₀", "note": "The chain is one on which the added N atom itself travels. Trading places with the host's own N wasn't searched, and may be easier. Its record lists doubts.", "r²SCAN": 2.86, "PBEsol": 2.65, "RPBE": 2.61}], "agreement": {"margin": 0.05, "all methods": {"on_each_member's_sign": {"agree": 3, "disagree": 0}, "on_each_pair's_order": {"agree": 3, "disagree": 0}}, "PBEsol against r²SCAN": {"on_each_member's_sign": {"agree": 3, "disagree": 0}, "on_each_pair's_order": {"agree": 3, "disagree": 0}, "mean_difference": -0.0933, "mean_absolute_difference_as_percent_of_the_mean_size": 3.9, "mean_absolute_difference_in_changes_between_members_as_percent_of_their_mean_size": 37.3}, "RPBE against r²SCAN": {"on_each_member's_sign": {"agree": 3, "disagree": 0}, "on_each_pair's_order": {"agree": 3, "disagree": 0}, "mean_difference": -0.22, "mean_absolute_difference_as_percent_of_the_mean_size": 8.6, "mean_absolute_difference_in_changes_between_members_as_percent_of_their_mean_size": 8.5}}}]}